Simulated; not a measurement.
{"formula": "SrHfBr6", "space_group": "C2/m", "property": "spin–orbit splittings at the band edges", "method": {"name": "r²SCAN with spin–orbit coupling", "program": "dft", "known_error": "In our tests on 11 semiconductors with no atom heavier than tellurium, r²SCAN's split-off energies were typically 5% under the measured ones (in Carrier and Wei, arXiv:cond-mat/0403409), while its gaps are usually too narrow, and its spin splittings have had only one test against measurement (Sakano et al., arXiv:1205.3005)."}, "notes": ["The bands, and so the gap, were made self-consistent with spin–orbit coupling, with no atom moved.", "The crystal has an inversion, which with time reversal keeps every level twofold, so no band's spins are split.", "Coordinates of k are in the reciprocal axes of the conventional cell.", "The remaining notes are on the crystal's structure and ground state.", "The gap of a halide in r²SCAN+rVV10 is typically 25 to 35% too narrow, by our tests.", "With spin–orbit coupling a gap in r²SCAN+rVV10 is usually too narrow, so it needn't be nearer the real one than the gap without."], "caution": "Some of these results are doubtful; see the notes after them.", "values": {"r²SCAN_gap_without_the_coupling_eV": 3.4, "r²SCAN_gap_with_the_coupling_eV": 3.25, "valence_top_at": "Γ", "conduction_bottom_at": "zone-boundary point k = (0, 1, 0)", "valence_spin_splitting_meV": 0, "valence_spin_splitting_coefficient_α_eV_Å": 0, "conduction_spin_splitting_meV": 0, "conduction_spin_splitting_coefficient_α_eV_Å": 0}, "structure": {"cell": {"a": 7.134, "b": 11.394, "c": 6.875, "beta": 106.19}, "sites": [["Sr", "2a", 0, 0, 0], ["Hf", "2d", 0, 0.5, 0.5], ["Br", "4i", 0.2482, 0, 0.7086], ["Br", "8j", 0.1999, 0.3357, 0.7345]], "relaxed_in": "r²SCAN+rVV10", "starting_structure": "a calculated one from the Alexandria database"}, "ground_state": {"method": "r²SCAN+rVV10", "program": "dft", "energy_above_hull_meV_per_atom": 37, "magnetic_order": "none"}, "notes_on_the_results": {"notes": ["Without the coupling, the valence edge at Γ has three levels within 189 meV. With it, the second pair of levels there lies 178 meV lower than the first, and the third 266 meV lower. The closest fit to one threefold level has a split-off energy of 122 meV. That doesn't count as a value, since without the coupling another level lies only 50 meV beyond them, and may be among those pairs.", "Without the coupling, the conduction edge isn't a threefold level that lies clear of the other bands, so it gets no split-off energy."]}, "run_times": {"this_property": ["r²SCAN single point, 2 runs (8 atoms): 13 s (32 k-points) and 27 s (160 k-points) on 4 vCPUs (Intel Xeon).", "r²SCAN single point with band energies, 2 runs (8 atoms, 32 k-points): 17 s (bands at 43 k-points) and 22 s (bands at 64 k-points) on 4 vCPUs (Intel Xeon).", "r²SCAN+SOC single point with band energies (8 atoms, 32 k-points, with a search for the band edges over many further k-points): 12 s on 16 vCPUs (Intel Xeon).", "Together these used 8.5 vCPU-minutes."]}}